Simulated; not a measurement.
{"formula": "Na3Ga(HPO4)(PO4)(OH)", "space_group": "C2/m", "property": "spin–orbit splittings at the band edges", "method": {"name": "r²SCAN with spin–orbit coupling", "program": "dft", "known_error": "In our tests on 11 semiconductors with no atom heavier than tellurium, r²SCAN's split-off energies were typically 5% under the measured ones (in Carrier and Wei, arXiv:cond-mat/0403409), while its gaps are usually too narrow, and its spin splittings have had only one test against measurement (Sakano et al., arXiv:1205.3005)."}, "notes": ["The bands, and so the gap, were made self-consistent with spin–orbit coupling, with no atom moved.", "The crystal has an inversion, which with time reversal keeps every level twofold, so no band's spins are split.", "Coordinates of k are in the reciprocal axes of the conventional cell.", "The remaining notes are on the crystal's structure and ground state.", "The gap in r²SCAN is typically 20 to 30% too narrow, by our tests."], "structure": {"cell": {"a": 15.384, "b": 7.151, "c": 7.031, "beta": 96.48}, "sites": [["Na", "4e", 0.25, 0.25, 0], ["Na", "4h", 0, 0.2358, 0.5], ["Na", "4i", 0.3873, 0, 0.789], ["Ga", "4f", 0.25, 0.25, 0.5], ["H", "4i", 0.0588, 0, 0.893], ["H", "4i", 0.189, 0, 0.6827], ["P", "4i", 0.1188, 0, 0.2015], ["P", "4i", 0.3799, 0, 0.2743], ["O", "4i", 0.0269, 0, 0.2605], ["O", "4i", 0.117, 0, 0.974], ["O", "4i", 0.2411, 0, 0.6179], ["O", "4i", 0.3332, 0, 0.072], ["O", "4i", 0.4786, 0, 0.2829], ["O", "8j", 0.147, 0.3227, 0.6148], ["O", "8j", 0.17, 0.178, 0.2648]], "relaxed_in": "r²SCAN", "starting_structure": "a calculated one from the Materials Project"}, "values": {"r²SCAN_gap_without_the_coupling_eV": 4.92, "r²SCAN_gap_with_the_coupling_eV": 4.92, "valence_top_at": "near k = (0.08, 0.42, 0)", "conduction_bottom_at": "Γ", "valence_spin_splitting_meV": 0, "valence_spin_splitting_coefficient_α_eV_Å": 0, "conduction_spin_splitting_meV": 0, "conduction_spin_splitting_coefficient_α_eV_Å": 0}, "ground_state": {"method": "r²SCAN", "program": "dft", "energy_above_hull_meV_per_atom": 0, "magnetic_order": "none"}, "notes_on_the_results": {"notes": ["Without the coupling, neither edge is a threefold level that lies clear of the other bands, so no split-off energy is given."]}, "run_times": {"this_property": ["r²SCAN+SOC single point with band energies (34 atoms, 36 k-points, with a search for the band edges over many further k-points): 31 s on 16 vCPUs (AMD EPYC)."]}}